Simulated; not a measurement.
{"formula": "Fe6Ge2N", "space_group": "P4/mmm", "property": "plasma frequency and Fermi velocity", "method": {"name": "r²SCAN", "program": "The DFT code and BoltzTraP2 26.3.1", "known_error": "In our tests on 28 metals, its plasma frequencies missed the measured ones by 13% in the median and were mostly too high, most of all in the magnets Fe and FeSn, at 1.7 and 2.6 times the measured."}, "notes": ["BoltzTraP2 interpolated the bands from 450 irreducible k-points. The sums over the Fermi surface are at 300 K, without spin–orbit coupling. The plasma frequency is Drude's, unscreened. All electrons are taken to have one mean free path λ, which isn't calculated. Correlations that make electrons heavier are left out.", "These are the figures of the magnetic order that is given, and can change much with that order.", "The remaining notes are on the crystal's structure and ground state.", "r²SCAN can give a metal moments that are too large, or that the real one lacks, and can choose the wrong order."], "caution": "The crystal's structure or ground state is in some doubt; see the notes after the results.", "values": {"plasma_frequency_eV": 2.67, "rms_fermi_velocity_1e5_m_per_s": 2.64, "resistivity_times_mean_free_path_1e-16_ohm_m2": 20.3, "lowest_plasma_frequency_eV": 2.2, "highest_plasma_frequency_eV": 2.87, "resistivity_times_mean_free_path_along_best_axis_1e-16_ohm_m2": 17.2, "resistivity_times_mean_free_path_along_worst_axis_1e-16_ohm_m2": 32.1, "spin_polarisation_of_current_percent": 23}, "structure": {"cell": {"a": 3.824, "c": 7.221}, "sites": [["Fe", "2e", 0, 0.5, 0.5], ["Fe", "2f", 0, 0.5, 0], ["Fe", "2g", 0, 0, 0.2744], ["Ge", "2h", 0.5, 0.5, 0.2627], ["N", "1a", 0, 0, 0]], "relaxed_in": "r²SCAN", "starting_structure": "a calculated one from the Alexandria database"}, "ground_state": {"method": "r²SCAN", "program": "dft", "energy_above_hull_meV_per_atom": 87, "magnetic_order": "ferrimagnetic", "kind_of_order_is_decided_in_this_method": false}, "notes_on_the_results": {"notes": ["The plasma frequency is 2.87 eV in the ab plane and 2.20 along c, with a root mean square of 2.67.", "The resistivity times λ is 17.2 × 10⁻¹⁶ Ω m² in the ab plane and 32.1 along c, with a harmonic mean of 20.3.", "The mean plasma frequency is 2.09 eV for the majority spin and 1.66 eV for the minority spin, which add in squares. In these sums the two spins have 0.24 and 0.22 states per eV and atom, with root-mean-square velocities of 2.85 and 2.39 × 10⁵ m/s. With one relaxation time, the current's spin polarisation is 23%, in favour of the majority spin.", "The remaining notes are on the crystal's structure and ground state.", "The magnetic order is undecided, since the lowest states are too close to rank with confidence."]}, "run_times": {"this_property": ["r²SCAN single point with band energies, 5 runs (9 atoms, 968 k-points, spin-polarised): from 12 s (bands at 84 k-points) to 30 s (bands at 320 k-points) on 16 vCPUs, summing to 1.7 min.", "BoltzTraP2, band interpolation and Boltzmann transport, 3 runs (9 atoms, 12 bands): from 6 s (84 irreducible k-points) to 8 s (450 irreducible k-points) on 4 vCPUs (AMD EPYC), summing to 21 s.", "Together these used 29 vCPU-minutes."]}}